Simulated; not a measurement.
{"formula": "Ta2Nb2Mn", "space_group": "I4/mmm", "property": "plasma frequency and Fermi velocity", "method": {"name": "r²SCAN", "program": "The DFT code and BoltzTraP2 26.3.1", "known_error": "In our tests on 28 metals, its plasma frequencies missed the measured ones by 13% in the median and were mostly too high, most of all in the magnets Fe and FeSn, at 1.7 and 2.6 times the measured."}, "notes": ["BoltzTraP2 interpolated the bands from 572 irreducible k-points. The sums over the Fermi surface are at 300 K, without spin–orbit coupling. The plasma frequency is Drude's, unscreened. All electrons are taken to have one mean free path λ, which isn't calculated. Correlations that make electrons heavier are left out."], "structure": {"cell": {"a": 3.167, "c": 16.381}, "sites": [["Ta", "4e", 0, 0, 0.409], ["Nb", "4e", 0, 0, 0.1992], ["Mn", "2a", 0, 0, 0]], "relaxed_in": "r²SCAN", "starting_structure": "a calculated one from the Alexandria database"}, "values": {"plasma_frequency_eV": 6.28, "rms_fermi_velocity_1e5_m_per_s": 5.71, "resistivity_times_mean_free_path_1e-16_ohm_m2": 7.46, "lowest_plasma_frequency_eV": 4.77, "highest_plasma_frequency_eV": 6.91, "resistivity_times_mean_free_path_along_best_axis_1e-16_ohm_m2": 6.16, "resistivity_times_mean_free_path_along_worst_axis_1e-16_ohm_m2": 12.9}, "ground_state": {"method": "r²SCAN", "program": "dft", "energy_above_hull_meV_per_atom": 55, "magnetic_order": "none"}, "notes_on_the_results": {"notes": ["The plasma frequency is 6.91 eV in the ab plane and 4.77 along c, with a root mean square of 6.28. On their own k-mesh, these sums have 0.76 states per eV and atom at the Fermi level.", "The resistivity times λ is 6.16 × 10⁻¹⁶ Ω m² in the ab plane and 12.9 along c, with a harmonic mean of 7.46."]}, "run_times": {"this_property": ["r²SCAN single point with band energies, 4 runs (5 atoms, 576 k-points): from 8 s (bands at 108 k-points) to 18 s (bands at 320 k-points) on 4 vCPUs (AMD EPYC), summing to 53 s.", "r²SCAN single point with band energies (5 atoms, 576 k-points, bands at 572 k-points): 9 s on 16 vCPUs (AMD EPYC).", "BoltzTraP2, band interpolation and Boltzmann transport, 3 runs (5 atoms, 6 bands): from 6 s (244 irreducible k-points) to 9 s (572 irreducible k-points) on 4 vCPUs (AMD EPYC), summing to 23 s.", "Together these used 7.5 vCPU-minutes."]}}